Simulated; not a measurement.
{"formula": "PtSiSb", "space_group": "P2_1/c", "property": "Bader charges", "method": {"name": "r²SCAN, with Bader's analysis of the density", "program": "our DFT code", "known_error": "In our tests on over 100 crystals, our DFT code's and VASP's mean charges of an element differed by 0.01 e in the median, and by about 0.3 e at most, in perchlorates, where our DFT code's match a calculation with all the electrons."}, "notes": ["A Bader charge is not an oxidation state: in a salt it's usually smaller, and in an alloy it also counts how the atoms share the space.", "Our own script averages the atoms' charges, and gives any maximum of the density on a bond between two like atoms of a non-metal or metalloid to those atoms.", "The values leave out spin–orbit coupling."], "caution": "The crystal's structure or ground state is in some doubt; see the notes after the results.", "values": {"mean_charges_e": {"Pt": -1.27, "Si": 0.91, "Sb": 0.37}, "mean_basin_volumes_Å3": {"Pt": 22.5, "Si": 13.8, "Sb": 22.9}}, "structure": {"cell": {"a": 6.414, "b": 6.357, "c": 6.422, "beta": 115.39}, "sites": [["Pt", "4e", 0.212, 0.0159, 0.211], ["Si", "4e", 0.151, 0.1398, 0.8311], ["Sb", "4e", 0.3385, 0.6217, 0.1473]], "relaxed_in": "r²SCAN", "starting_structure": "a calculated one from the Alexandria database"}, "ground_state": {"method": "r²SCAN", "program": "our DFT code", "energy_above_hull_meV_per_atom": 9, "magnetic_order": "none"}, "notes_on_the_results": {"notes": ["The remaining notes are on the crystal's structure and ground state.", "The crystal lies 9 meV per atom above another structure of this formula, a measured one (COD 1536208) in space group Pbca.", "Without spin–orbit coupling, a narrow gap in r²SCAN of a compound of Sb, Te, Hg or Tl can be too wide as well as too narrow."]}, "run_times": {"this_property": ["Our DFT code, r²SCAN single point with Bader charges (12 atoms, 180 k-points): 38 s on 4 vCPUs (AMD EPYC)."]}}